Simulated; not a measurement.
{"formula": "Na2NiNpO6", "space_group": "I4/mmm", "property": "magnetocrystalline anisotropy and orbital moments", "method": {"name": "r²SCAN with spin–orbit coupling", "program": "dft", "known_error": "Our tests hardly cover such a crystal, and so don't give its error."}, "notes": ["These values belong to the calculated collinear order, which may well not be the real one, and another order would have others.", "None of the insulators with first-row d³ or high-spin d⁵ ions that we set against measurement had a measured anisotropy over 0.3 meV per magnetic atom. Where the calculated one was larger, PBE and r²SCAN have differed by as much as a factor of two or three.", "The finest k-mesh has 216 points, with a smearing of 0.05 eV.", "An element's sites are numbered as they come in the structure.", "The remaining notes are on the crystal's structure and ground state.", "In our tests on oxides, the gap in r²SCAN with a U missed measured ones by 0.5 eV on average, and was about as often too wide as too narrow.", "With spin–orbit coupling a gap in r²SCAN+U is usually too narrow, so it needn't be nearer the real one than the gap without.", "r²SCAN+U can choose the wrong magnetic order, or give one to a crystal that really has none.", "With a U, an order of the d orbitals can distort a crystal far more than it really does."], "caution": "Some of these results are doubtful; see the notes after them.", "values": {"spin_magnetisation_T": 0.1}, "structure": {"cell": {"a": 5.509, "c": 8.021}, "sites": [["Na", "4d", 0, 0.5, 0.25], ["Ni", "2a", 0, 0, 0], ["Np", "2b", 0, 0, 0.5], ["O", "4e", 0, 0, 0.2604], ["O", "8h", 0.2397, 0.2397, 0]], "relaxed_in": "r²SCAN+U (U = 2.4 eV on Ni and 1 eV on Np)", "starting_structure": "a calculated one from the Alexandria database"}, "ground_state": {"method": "r²SCAN+U", "program": "dft", "energy_above_hull_meV_per_atom": 153, "magnetic_order": "ferromagnetic"}, "notes_on_the_results": {"notes": ["These values may be far off, even in sign, since it is an insulator whose Ni has 4 of one spin's d orbitals, and 3 of the other's, over 80% full.", "The anisotropy is from self-consistent runs with spin–orbit coupling, which is too strong in a 5f shell for second variation. In r²SCAN, without the coupling, the spin moments within atomic spheres are Ni 0.85, Np 0.11, O1 0.03 μB. This calculation leaves out the U, so its moments and gap differ from the ground state's. Without spin–orbit coupling, and on a rough k-mesh, the gap is about 0.5 eV. With the coupling, the narrowest in the self-consistent runs is 0.43 eV.", "The spins come out lying in the plane at right angles to c. Along c they cost 1.03 meV per magnetic atom more, so K = −1.35 MJ/m³.", "The anisotropy field 2|K|/M would be 35.5 T, but no field, magnetic hardness or energy product is given as a value where μ₀M is under 0.2 T.", "None of our tests against measurement had a 5f shell with so small a moment, or none.", "The anisotropy is for 0 K, and includes the dipolar energy. The anisotropy belongs to the distorted crystal, and can be quite different in space group Fm-3m, with which the relaxation began.", "The remaining notes are on the crystal's structure and ground state.", "The crystal's relaxation began in space group Fm-3m with 10 atoms in the primitive cell, and didn't keep that symmetry."]}, "run_times": {"this_property": ["r²SCAN single point with force-theorem magnetic anisotropy, stopped by an error (20 atoms, 64 k-points, spin-polarised): 18 s on 16 vCPUs (AMD EPYC).", "r²SCAN single point (20 atoms, 64 k-points, spin-polarised): 26 s on 4 vCPUs (AMD EPYC).", "pymatgen, Ewald sums of magnetic dipoles: 1 s on 4 vCPUs (AMD EPYC).", "r²SCAN+SOC single point, 6 runs (20 atoms): from 40 s to 5.9 min (both of those: 64 k-points) on 16 vCPUs, summing to 14 min.", "Together these used 3.9 vCPU-hours."]}}